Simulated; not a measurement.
{"series": "Capture at the levels of Si_Y in bixbyite Y₂O₃", "what_changes": "the charge", "about": "These values are gathered from the members' own records, and the series may have further members that aren't given here. A pair of members is compared in the methods that have both. The methods disagree on it if two put it in opposite orders, each by more than any stated margin, and it's otherwise too close to tell if one is within that margin. Signs are counted likewise. A percentage is null where the mean size is within the margin. Agreement between methods doesn't show that they're right.", "quantities": [{"quantity": "the level above the valence band, in eV", "methods_and_checks": ["DFT, in supercells of 120 to 224 sites, with the screened hybrid HSE06, r²SCAN with 1/ε∞ of exact exchange (DD-r²SCAN), the middle-range hybrid HISS and plain r²SCAN. Each has its own band edges and its own curves, along the line between the two charges' minima. A small v is a vacancy. HSE06's levels passed their lab check, missing 55 measured ones, mostly in Si, Ge and GaN, by 0.13 eV on average (10% of the gap), while HISS's and r²SCAN's failed it. HSE06's differences within a host missed by 0.14 eV, nearly their own mean size, its only three in oxides were about 0.4 eV too shallow, and no gate oxide or silicon nitride was checked."], "members": [{"member": "(+2/+1)", "note": "It lies on site 2 of Y's 2 kinds (6 O at a mean 2.28 Å in the crystal). Its own record has further notes.", "HSE06": 0.69, "DD-r²SCAN": 1.45, "HISS": 1.23, "r²SCAN": 0.03}, {"member": "(+1/0)", "note": "It lies on site 2 of Y's 2 kinds (6 O at a mean 2.28 Å in the crystal). 0 is never the stable charge. Its own record has further notes.", "HSE06": 4.95, "DD-r²SCAN": 5.66, "HISS": 5.63, "r²SCAN": 4.15}], "agreement": {"margin": 0.03, "all methods": {"on_each_member's_sign": {"disagree": 0}, "on_each_pair's_order": {"disagree": 0}}, "DD-r²SCAN against HSE06": {"on_each_member's_sign": {"disagree": 0}, "on_each_pair's_order": {"disagree": 0}, "mean_difference": 0.735, "mean_absolute_difference_as_percent_of_the_mean_size": 26.1, "mean_absolute_difference_in_changes_between_members_as_percent_of_their_mean_size": 1.2}, "HISS against HSE06": {"on_each_member's_sign": {"disagree": 0}, "on_each_pair's_order": {"disagree": 0}, "mean_difference": 0.61, "mean_absolute_difference_as_percent_of_the_mean_size": 21.6, "mean_absolute_difference_in_changes_between_members_as_percent_of_their_mean_size": 3.3}, "r²SCAN against HSE06": {"on_each_member's_sign": {"disagree": 0}, "on_each_pair's_order": {"disagree": 0}, "mean_difference": -0.73, "mean_absolute_difference_as_percent_of_the_mean_size": 25.9, "mean_absolute_difference_in_changes_between_members_as_percent_of_their_mean_size": 3.3}}}, {"quantity": "the mean of the two charges' relaxation energies, in eV", "methods_and_checks": ["DFT, in supercells of 120 to 224 sites, with the screened hybrid HSE06, r²SCAN with 1/ε∞ of exact exchange (DD-r²SCAN), the middle-range hybrid HISS and plain r²SCAN. Each has its own band edges and its own curves, along the line between the two charges' minima. A small v is a vacancy. These missed their lab check: 20 in HSE06, mostly in GaN, were too large by 0.17 eV on average (53% of their mean), as an offset and not a factor, though changes within a host were good to 28%."], "members": [{"member": "(+2/+1)", "note": "It lies on site 2 of Y's 2 kinds (6 O at a mean 2.28 Å in the crystal). Its own record has further notes. r²SCAN's rests on an extended curve.", "HSE06": 1.18, "DD-r²SCAN": 1.35, "HISS": 1.4, "r²SCAN": 0.91}, {"member": "(+1/0)", "note": "It lies on site 2 of Y's 2 kinds (6 O at a mean 2.28 Å in the crystal). 0 is never the stable charge. Its own record has further notes. r²SCAN's rests on an extended curve.", "HSE06": 1.04, "DD-r²SCAN": 1.15, "HISS": 1.13, "r²SCAN": 0.99}], "agreement": {"margin": 0.03, "all methods": {"on_each_member's_sign": {"disagree": 0}, "on_each_pair's_order": {"agree": 0}}, "DD-r²SCAN against HSE06": {"on_each_member's_sign": {"disagree": 0}, "on_each_pair's_order": {"disagree": 0}, "mean_difference": 0.14, "mean_absolute_difference_as_percent_of_the_mean_size": 12.6, "mean_absolute_difference_in_changes_between_members_as_percent_of_their_mean_size": 42.9}, "HISS against HSE06": {"on_each_member's_sign": {"disagree": 0}, "on_each_pair's_order": {"disagree": 0}, "mean_difference": 0.155, "mean_absolute_difference_as_percent_of_the_mean_size": 14.0, "mean_absolute_difference_in_changes_between_members_as_percent_of_their_mean_size": 92.9}, "r²SCAN against HSE06": {"on_each_member's_sign": {"disagree": 0}, "on_each_pair's_order": {"agree": 0}, "mean_difference": -0.16, "mean_absolute_difference_as_percent_of_the_mean_size": 14.4, "mean_absolute_difference_in_changes_between_members_as_percent_of_their_mean_size": 157.1}}}, {"quantity": "the classical barrier to capturing an electron, in eV, where the level is in the gap and the curves give one under 2.5", "methods_and_checks": ["DFT, in supercells of 120 to 224 sites, with the screened hybrid HSE06, r²SCAN with 1/ε∞ of exact exchange (DD-r²SCAN), the middle-range hybrid HISS and plain r²SCAN. Each has its own band edges and its own curves, along the line between the two charges' minima. A small v is a vacancy. These missed their lab check: half of 16 in HSE06 were 0.12 to 2.3 eV where the measured activation energy is under 0.09, so a high one doesn't show that the real capture is slow."], "members": [{"member": "(+2/+1)", "note": "It lies on site 2 of Y's 2 kinds (6 O at a mean 2.28 Å in the crystal). Its own record has further notes. HSE06's is over 2.5."}, {"member": "(+1/0)", "note": "It lies on site 2 of Y's 2 kinds (6 O at a mean 2.28 Å in the crystal). 0 is never the stable charge. Its own record has further notes. HSE06's, DD-r²SCAN's, HISS's and r²SCAN's rest on an extended curve.", "HSE06": 0.03, "DD-r²SCAN": 0.0, "HISS": 0.03, "r²SCAN": 0.05}]}, {"quantity": "the classical barrier to capturing a hole, in eV, where the level is in the gap and the curves give one under 2.5", "methods_and_checks": ["DFT, in supercells of 120 to 224 sites, with the screened hybrid HSE06, r²SCAN with 1/ε∞ of exact exchange (DD-r²SCAN), the middle-range hybrid HISS and plain r²SCAN. Each has its own band edges and its own curves, along the line between the two charges' minima. A small v is a vacancy. These missed their lab check: half of 16 in HSE06 were 0.12 to 2.3 eV where the measured activation energy is under 0.09, so a high one doesn't show that the real capture is slow."], "members": [{"member": "(+2/+1)", "note": "It lies on site 2 of Y's 2 kinds (6 O at a mean 2.28 Å in the crystal). Its own record has further notes. HSE06's, DD-r²SCAN's and r²SCAN's rest on an extended curve.", "HSE06": 0.05, "DD-r²SCAN": 0.0, "HISS": 0.0}, {"member": "(+1/0)", "note": "It lies on site 2 of Y's 2 kinds (6 O at a mean 2.28 Å in the crystal). 0 is never the stable charge. Its own record has further notes. HSE06's is over 2.5."}]}]}